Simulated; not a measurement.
{"series": "on amorphous SiO₂ with 4.1 OH per nm²: first MEt₃ binds at O–H and loses Et as C₂H₆; and in this step the grafted group loses Et as C₂H₆ to another O–H", "what_changes": "the central atom M", "about": "These values are gathered from the members' own records, and the series may have further members that aren't given here. A pair of members is compared in the methods that have both. The methods disagree on it if two put it in opposite orders, each by more than any stated margin, and it's otherwise too close to tell if one is within that margin. Signs are counted likewise. A percentage is null where the mean size is within the margin. Agreement between methods doesn't show that they're right.", "quantities": [{"quantity": "the barrier from the lowest earlier minimum on the surface to the saddle, in eV", "methods_and_checks": ["Plane-wave PAW DFT on slabs in VASP 6.6.1, with no zero-point terms. A learned potential proposed the structures, r²SCAN+rVV10 converged them, and any other method is a single point on those. This sort of step missed our check against measurements. Against 4 measured apparent activation energies, of silanes with silica's OH and of water with Al–CH₃, with zero-point terms added, r²SCAN+rVV10 was off by 0.27 eV on average (31% of their mean size), and too low in 2. On the same structures the error was 0.26 eV (30%) in HSE06-D3(BJ), 0.28 eV (33%) in rev-vdW-DF2, 0.48 eV (56%) in RPBE. Of 5 differences over 0.3 eV between those cases, r²SCAN+rVV10 had the right sign in 3, and was off by 0.45 eV (55%) on average. One reference was measured in supercritical CO₂, and one is our slope through two measured rates. No barrier of a metal precursor, or on a nitride, was checked. As a rough test of energies, one molecule's ligand exchanges in r²SCAN+rVV10 released this share of a whole cycle's measured heat, which includes the film's condensation: 72% for Al₂O₃. These checks, and any counts of repeated searches, are from calculations in our DFT code, another code. On our DFT code's structures for 81 cases, VASP's barriers and energies differed from that code's by a mean 0.016 eV in r²SCAN+rVV10 (1.4% of their mean size), by 0.009 eV or less in HSE06-D3(BJ) and RPBE (under 1%), and by 0.031 eV in rev-vdW-DF2 (3%). In the 38 quickest of 64 cases that were repeated whole, r²SCAN+rVV10's values differed by a median 0.013 eV (1%). But three of those searches ended with another path or site, and had values up to fourfold, or 1.5 eV, apart. RPBE has no dispersion term, so can put a state that dispersion binds, as it does a large adsorbed molecule, far too high. The methods' agreement is therefore also counted without it. A value “on a cluster” is a hybrid's on the slab, corrected to the named method on a cluster that is cut from it, and so isn't independent of that hybrid's."], "members": [{"member": "B", "note": "Its first exchange was kept to paired silanols, and so may be at another site than that exchange's own record has. It lies at whichever site of one amorphous patch its own search chose, so a difference from another member can be that of their sites.", "r²SCAN+rVV10": 1.45, "CCSD(T) on a cluster": 1.71, "HSE06-D3(BJ)": 1.58, "rev-vdW-DF2": 1.43, "RPBE": 1.61, "ωB97M-V on a cluster": 1.68}, {"member": "In", "note": "Its first exchange was kept to paired silanols, and so may be at another site than that exchange's own record has. It lies at whichever site of one amorphous patch its own search chose, so a difference from another member can be that of their sites.", "r²SCAN+rVV10": 1.27, "CCSD(T) on a cluster": 1.41, "HSE06-D3(BJ)": 1.35, "rev-vdW-DF2": 1.31, "RPBE": 1.25, "ωB97M-V on a cluster": 1.41}], "agreement": {"margin": 0.03, "all methods but CCSD(T) on a cluster and RPBE and ωB97M-V on a cluster": {"on_each_member's_sign": {"agree": 2, "disagree": 0}, "on_each_pair's_order": {"agree": 1, "disagree": 0}}, "all methods": {"on_each_member's_sign": {"agree": 2, "disagree": 0}, "on_each_pair's_order": {"agree": 1, "disagree": 0}}, "HSE06-D3(BJ) against r²SCAN+rVV10": {"on_each_member's_sign": {"agree": 2, "disagree": 0}, "on_each_pair's_order": {"agree": 1, "disagree": 0}, "mean_difference": 0.105, "mean_absolute_difference_as_percent_of_the_mean_size": 7.7, "mean_absolute_difference_in_changes_between_members_as_percent_of_their_mean_size": 27.8}, "rev-vdW-DF2 against r²SCAN+rVV10": {"on_each_member's_sign": {"agree": 2, "disagree": 0}, "on_each_pair's_order": {"agree": 1, "disagree": 0}, "mean_difference": 0.01, "mean_absolute_difference_as_percent_of_the_mean_size": 2.2, "mean_absolute_difference_in_changes_between_members_as_percent_of_their_mean_size": 33.3}, "CCSD(T) on a cluster against r²SCAN+rVV10": {"on_each_member's_sign": {"agree": 2, "disagree": 0}, "on_each_pair's_order": {"agree": 1, "disagree": 0}, "mean_difference": 0.2, "mean_absolute_difference_as_percent_of_the_mean_size": 14.7, "mean_absolute_difference_in_changes_between_members_as_percent_of_their_mean_size": 66.7}, "RPBE against r²SCAN+rVV10": {"on_each_member's_sign": {"agree": 2, "disagree": 0}, "on_each_pair's_order": {"agree": 1, "disagree": 0}, "mean_difference": 0.07, "mean_absolute_difference_as_percent_of_the_mean_size": 6.6, "mean_absolute_difference_in_changes_between_members_as_percent_of_their_mean_size": 100.0}, "ωB97M-V on a cluster against r²SCAN+rVV10": {"on_each_member's_sign": {"agree": 2, "disagree": 0}, "on_each_pair's_order": {"agree": 1, "disagree": 0}, "mean_difference": 0.185, "mean_absolute_difference_as_percent_of_the_mean_size": 13.6, "mean_absolute_difference_in_changes_between_members_as_percent_of_their_mean_size": 50.0}}}, {"quantity": "the largest rise on the whole way from the reactants to the products, any desorption included, in eV", "methods_and_checks": ["Plane-wave PAW DFT on slabs in VASP 6.6.1, with no zero-point terms. A learned potential proposed the structures, r²SCAN+rVV10 converged them, and any other method is a single point on those. This sort of step missed our check against measurements. Against 4 measured apparent activation energies, of silanes with silica's OH and of water with Al–CH₃, with zero-point terms added, r²SCAN+rVV10 was off by 0.27 eV on average (31% of their mean size), and too low in 2. On the same structures the error was 0.26 eV (30%) in HSE06-D3(BJ), 0.28 eV (33%) in rev-vdW-DF2, 0.48 eV (56%) in RPBE. Of 5 differences over 0.3 eV between those cases, r²SCAN+rVV10 had the right sign in 3, and was off by 0.45 eV (55%) on average. One reference was measured in supercritical CO₂, and one is our slope through two measured rates. No barrier of a metal precursor, or on a nitride, was checked. As a rough test of energies, one molecule's ligand exchanges in r²SCAN+rVV10 released this share of a whole cycle's measured heat, which includes the film's condensation: 72% for Al₂O₃. These checks, and any counts of repeated searches, are from calculations in our DFT code, another code. On our DFT code's structures for 81 cases, VASP's barriers and energies differed from that code's by a mean 0.016 eV in r²SCAN+rVV10 (1.4% of their mean size), by 0.009 eV or less in HSE06-D3(BJ) and RPBE (under 1%), and by 0.031 eV in rev-vdW-DF2 (3%). In the 38 quickest of 64 cases that were repeated whole, r²SCAN+rVV10's values differed by a median 0.013 eV (1%). But three of those searches ended with another path or site, and had values up to fourfold, or 1.5 eV, apart. RPBE has no dispersion term, so can put a state that dispersion binds, as it does a large adsorbed molecule, far too high. The methods' agreement is therefore also counted without it. A value “on a cluster” is a hybrid's on the slab, corrected to the named method on a cluster that is cut from it, and so isn't independent of that hybrid's."], "members": [{"member": "B", "note": "Its first exchange was kept to paired silanols, and so may be at another site than that exchange's own record has. It lies at whichever site of one amorphous patch its own search chose, so a difference from another member can be that of their sites.", "r²SCAN+rVV10": 1.45, "CCSD(T) on a cluster": 1.71, "HSE06-D3(BJ)": 1.58, "rev-vdW-DF2": 1.43, "RPBE": 1.61, "ωB97M-V on a cluster": 1.68}, {"member": "In", "note": "Its first exchange was kept to paired silanols, and so may be at another site than that exchange's own record has. It lies at whichever site of one amorphous patch its own search chose, so a difference from another member can be that of their sites.", "r²SCAN+rVV10": 1.27, "CCSD(T) on a cluster": 1.41, "HSE06-D3(BJ)": 1.35, "rev-vdW-DF2": 1.31, "RPBE": 1.25, "ωB97M-V on a cluster": 1.41}], "agreement": {"margin": 0.03, "all methods but CCSD(T) on a cluster and RPBE and ωB97M-V on a cluster": {"on_each_member's_sign": {"agree": 2, "disagree": 0}, "on_each_pair's_order": {"agree": 1, "disagree": 0}}, "all methods": {"on_each_member's_sign": {"agree": 2, "disagree": 0}, "on_each_pair's_order": {"agree": 1, "disagree": 0}}, "HSE06-D3(BJ) against r²SCAN+rVV10": {"on_each_member's_sign": {"agree": 2, "disagree": 0}, "on_each_pair's_order": {"agree": 1, "disagree": 0}, "mean_difference": 0.105, "mean_absolute_difference_as_percent_of_the_mean_size": 7.7, "mean_absolute_difference_in_changes_between_members_as_percent_of_their_mean_size": 27.8}, "rev-vdW-DF2 against r²SCAN+rVV10": {"on_each_member's_sign": {"agree": 2, "disagree": 0}, "on_each_pair's_order": {"agree": 1, "disagree": 0}, "mean_difference": 0.01, "mean_absolute_difference_as_percent_of_the_mean_size": 2.2, "mean_absolute_difference_in_changes_between_members_as_percent_of_their_mean_size": 33.3}, "CCSD(T) on a cluster against r²SCAN+rVV10": {"on_each_member's_sign": {"agree": 2, "disagree": 0}, "on_each_pair's_order": {"agree": 1, "disagree": 0}, "mean_difference": 0.2, "mean_absolute_difference_as_percent_of_the_mean_size": 14.7, "mean_absolute_difference_in_changes_between_members_as_percent_of_their_mean_size": 66.7}, "RPBE against r²SCAN+rVV10": {"on_each_member's_sign": {"agree": 2, "disagree": 0}, "on_each_pair's_order": {"agree": 1, "disagree": 0}, "mean_difference": 0.07, "mean_absolute_difference_as_percent_of_the_mean_size": 6.6, "mean_absolute_difference_in_changes_between_members_as_percent_of_their_mean_size": 100.0}, "ωB97M-V on a cluster against r²SCAN+rVV10": {"on_each_member's_sign": {"agree": 2, "disagree": 0}, "on_each_pair's_order": {"agree": 1, "disagree": 0}, "mean_difference": 0.185, "mean_absolute_difference_as_percent_of_the_mean_size": 13.6, "mean_absolute_difference_in_changes_between_members_as_percent_of_their_mean_size": 50.0}}}, {"quantity": "the reaction energy, in eV", "methods_and_checks": ["Plane-wave PAW DFT on slabs in VASP 6.6.1, with no zero-point terms. A learned potential proposed the structures, r²SCAN+rVV10 converged them, and any other method is a single point on those. This sort of step missed our check against measurements. Against 4 measured apparent activation energies, of silanes with silica's OH and of water with Al–CH₃, with zero-point terms added, r²SCAN+rVV10 was off by 0.27 eV on average (31% of their mean size), and too low in 2. On the same structures the error was 0.26 eV (30%) in HSE06-D3(BJ), 0.28 eV (33%) in rev-vdW-DF2, 0.48 eV (56%) in RPBE. Of 5 differences over 0.3 eV between those cases, r²SCAN+rVV10 had the right sign in 3, and was off by 0.45 eV (55%) on average. One reference was measured in supercritical CO₂, and one is our slope through two measured rates. No barrier of a metal precursor, or on a nitride, was checked. As a rough test of energies, one molecule's ligand exchanges in r²SCAN+rVV10 released this share of a whole cycle's measured heat, which includes the film's condensation: 72% for Al₂O₃. These checks, and any counts of repeated searches, are from calculations in our DFT code, another code. On our DFT code's structures for 81 cases, VASP's barriers and energies differed from that code's by a mean 0.016 eV in r²SCAN+rVV10 (1.4% of their mean size), by 0.009 eV or less in HSE06-D3(BJ) and RPBE (under 1%), and by 0.031 eV in rev-vdW-DF2 (3%). In the 38 quickest of 64 cases that were repeated whole, r²SCAN+rVV10's values differed by a median 0.013 eV (1%). But three of those searches ended with another path or site, and had values up to fourfold, or 1.5 eV, apart. RPBE has no dispersion term, so can put a state that dispersion binds, as it does a large adsorbed molecule, far too high. The methods' agreement is therefore also counted without it. A value “on a cluster” is a hybrid's on the slab, corrected to the named method on a cluster that is cut from it, and so isn't independent of that hybrid's."], "members": [{"member": "B", "note": "Its first exchange was kept to paired silanols, and so may be at another site than that exchange's own record has. It lies at whichever site of one amorphous patch its own search chose, so a difference from another member can be that of their sites.", "r²SCAN+rVV10": -0.88, "CCSD(T) on a cluster": -0.89, "HSE06-D3(BJ)": -0.83, "rev-vdW-DF2": -0.85, "RPBE": -1.29, "ωB97M-V on a cluster": -0.86}, {"member": "In", "note": "Its first exchange was kept to paired silanols, and so may be at another site than that exchange's own record has. It lies at whichever site of one amorphous patch its own search chose, so a difference from another member can be that of their sites.", "r²SCAN+rVV10": -0.01, "HSE06-D3(BJ)": 0.08, "rev-vdW-DF2": 0.05, "RPBE": -0.5}], "agreement": {"margin": 0.03, "all methods but CCSD(T) on a cluster and RPBE and ωB97M-V on a cluster": {"on_each_member's_sign": {"agree": 1, "disagree": 0, "too_close_to_tell": 1}, "on_each_pair's_order": {"agree": 1, "disagree": 0}}, "all methods": {"on_each_member's_sign": {"agree": 1, "disagree": 1}, "on_each_pair's_order": {"agree": 1, "disagree": 0}}, "HSE06-D3(BJ) against r²SCAN+rVV10": {"on_each_member's_sign": {"agree": 1, "disagree": 0, "too_close_to_tell": 1}, "on_each_pair's_order": {"agree": 1, "disagree": 0}, "mean_difference": 0.07, "mean_absolute_difference_as_percent_of_the_mean_size": 15.7, "mean_absolute_difference_in_changes_between_members_as_percent_of_their_mean_size": 4.6}, "rev-vdW-DF2 against r²SCAN+rVV10": {"on_each_member's_sign": {"agree": 1, "disagree": 0, "too_close_to_tell": 1}, "on_each_pair's_order": {"agree": 1, "disagree": 0}, "mean_difference": 0.045, "mean_absolute_difference_as_percent_of_the_mean_size": 10.1, "mean_absolute_difference_in_changes_between_members_as_percent_of_their_mean_size": 3.4}, "RPBE against r²SCAN+rVV10": {"on_each_member's_sign": {"agree": 1, "disagree": 0, "too_close_to_tell": 1}, "on_each_pair's_order": {"agree": 1, "disagree": 0}, "mean_difference": -0.45, "mean_absolute_difference_as_percent_of_the_mean_size": 101.1, "mean_absolute_difference_in_changes_between_members_as_percent_of_their_mean_size": 9.2}}}]}